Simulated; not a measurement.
{"formula": "C4H2O4", "space_group": "P2_1/m", "property": "band gap", "method": {"name": "HSE06, without phonons or spin–orbit coupling, but for the values that name the coupling", "program": "dft", "known_error": "In our tests on crystals of molecules or rare-gas atoms, HSE06's gap was 2 to 4.6 eV narrower than our G₀W₀'s and 3.8 narrower than one measured band gap, though 0.3 above one edge of absorption."}, "notes": ["Coordinates of k are in the reciprocal axes of the conventional cell."], "structure": {"cell": {"a": 6.055, "b": 5.09, "c": 6.069, "beta": 90.06}, "sites": [["C", "2e", 0.0788, 0.25, 0.1866], ["C", "2e", 0.1785, 0.25, 0.4112], ["C", "2e", 0.3015, 0.25, 0.095], ["C", "2e", 0.3959, 0.25, 0.3092], ["H", "2e", 0.2673, 0.25, 0.7779], ["H", "2e", 0.7149, 0.25, 0.2721], ["O", "2e", 0.1051, 0.25, 0.601], ["O", "2e", 0.3875, 0.25, 0.902], ["O", "2e", 0.5909, 0.25, 0.3922], ["O", "2e", 0.8904, 0.25, 0.1087]], "relaxed_in": "r²SCAN+rVV10", "starting_structure": "a calculated one from the Materials Project"}, "values": {"band_gap_eV": 4.11, "gap_type": "indirect", "valence_top_at": "zone-boundary point k = (0.5, 0.5, −0.5)", "conduction_bottom_at": "zone-boundary point k = (0.5, 0, −0.5)", "least_direct_gap_eV": 4.35, "least_direct_gap_at": "zone-boundary point k = (0.5, 0, −0.5)", "band_gap_with_spin_orbit_eV": 4.11}, "ground_state": {"method": "r²SCAN+rVV10", "program": "dft", "energy_above_hull_meV_per_atom": 303, "band_gap_eV": 3.06, "magnetic_order": "none"}, "notes_on_the_results": {"notes": ["Spin–orbit coupling doesn't change the gap in r²SCAN on this structure, and so is taken not to change HSE06's."]}, "run_times": {"this_property": ["HSE06 single point with band energies (20 atoms, 36 k-points, bands at 4 k-points): 13 s on 16 vCPUs (Intel Xeon).", "r²SCAN single point (20 atoms, 48 k-points): 11 s on 4 vCPUs (Intel Xeon).", "r²SCAN single point (20 atoms, 180 k-points): 10 s on 16 vCPUs (Intel Xeon).", "r²SCAN single point with band energies (20 atoms, 48 k-points, bands at 128 k-points): 6 s on 16 vCPUs (Intel Xeon).", "r²SCAN single point with band energies (20 atoms, 48 k-points, bands at 29 k-points): 13 s on 4 vCPUs (Intel Xeon).", "r²SCAN+SOC single point with band energies (20 atoms, 48 k-points, with a search for the band edges over many further k-points): 13 s on 16 vCPUs (Intel Xeon).", "Together these used 13 vCPU-minutes.", "Of these, the runs added for a study of the band edges with spin–orbit coupling (methods run: r²SCAN, r²SCAN+SOC) used 9.3 vCPU-minutes.", "A calculation may also rest on runs that weren't added for it."]}}